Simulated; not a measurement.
{"formula": "RbKBa2Br6", "space_group": "R3", "property": "orbital make-up of the electronic states", "method": {"name": "r²SCAN+rVV10, with Löwdin's projections of the states", "program": "our DFT code", "known_error": "In our tests on 61 crystals, our DFT code and VASP agreed within 0.05 eV on a centre and 1 point on a share nine times in ten, but another choice of orbitals often changes a share by 10 to 60% of itself, and typically moves a centre by 0.1 eV, or by 0.3 for an early metal's d and 0.7 for a metal's p."}, "notes": ["Our DFT code projects the states on free atoms' orbitals, made orthogonal by Löwdin's method, and our own script averages over energy, so counts and shares are approximate.", "A shell's centre is the mean energy of the middle 80% of its filled states, over all its element's atoms, and its marks are the means around their 10% and 90% points. Its count includes its share of the bonds, so a formally empty shell has one too.", "Energies are from the valence-band top, and states are counted down to −17 eV. A shell may have gaps between its marks, so its centre is a mean and needn't be a level. Weight in a distant band can pull a mark far out, and the centre too.", "The shares of the highest filled and the lowest empty state are means over any states that are degenerate with them. Those within 0.3 eV can differ, since a flatter band nearby can outweigh that state.", "The empty d shell of Ba is projected on for the shares, and not for the counts.", "The d shell of Ba is wide enough to take in part of the neighbours' states, so its weight in the filled states can be too high.", "These states are calculated without spin–orbit coupling, which would split Ba 5p, Br 4p and Rb 4p.", "The remaining notes are on the crystal's structure and ground state.", "The gap of a halide in r²SCAN+rVV10 is typically 25 to 35% too narrow, by our tests."], "caution": "Some of these results are doubtful; see the notes after them.", "structure": {"cell": {"a": 8.363, "c": 21.027}, "sites": [["Rb", "3a", 0, 0, 0], ["K", "3a", 0, 0, 0.494], ["Ba", "3a", 0, 0, 0.2811], ["Ba", "3a", 0, 0, 0.7842], ["Br", "9b", 0.0129, 0.3018, 0.8831], ["Br", "9b", 0.0339, 0.638, 0.0505]], "relaxed_in": "r²SCAN+rVV10", "starting_structure": "a calculated one from the Alexandria database"}, "values": {"filled_shells": {"Rb 4p": {"electrons_per_atom": 6.0, "centre_eV": -8.64, "lower_mark_eV": -8.7, "upper_mark_eV": -8.6}, "K 3p": {"electrons_per_atom": 6.0, "centre_eV": -11.39, "lower_mark_eV": -11.4, "upper_mark_eV": -11.4}, "Ba 5p": {"electrons_per_atom": 6.0, "centre_eV": -10.74, "lower_mark_eV": -11.5, "upper_mark_eV": -10.5}, "Br 4p": {"electrons_per_atom": 5.8, "centre_eV": -0.54, "lower_mark_eV": -1.1, "upper_mark_eV": -0.1}}, "shares_within_0.3_eV_of_the_valence_band_top_percent": {"Br 4p": 97, "Ba 5d": 1, "the rest": 2}, "shares_within_0.3_eV_of_the_conduction_band_bottom_percent": {"Ba 5d": 4, "Br 4p": 2, "the rest": 94}, "shares_of_the_highest_filled_state_percent": {"Br 4p": 98, "the rest": 1}, "shares_of_the_lowest_empty_state_percent": {"Ba 5d": 2, "the rest": 97}}, "ground_state": {"method": "r²SCAN+rVV10", "program": "our DFT code", "energy_above_hull_meV_per_atom": 87, "magnetic_order": "none"}, "notes_on_the_results": {"notes": ["The highest energy at which Rb 4p holds most of the states is −8.60 eV, and the next band begins 7.20 eV above that. The highest energy at which K 3p holds most of the states is −11.35 eV, and the next band begins 0.40 eV above that. The highest energy at which Ba 5p holds most of the states is −10.50 eV, and the next band begins 1.80 eV above that.", "The rest of the states lies in shells that aren't named, such as most elements' outer s, or in no orbital, as between the atoms. At the conduction-band bottom it is so large that the named shells are a poor description. Most metals' empty p shells aren't projected on, so their neighbours' counts and shares take in part of that weight."]}, "run_times": {"this_property": ["Our DFT code, r²SCAN+rVV10 single point with density of states, 2 runs (10 atoms, 4×4×4 k-mesh, 8×8×8 k-mesh for the density of states): 57 to 66 s each on 16 vCPUs (Intel Xeon).", "Of these, the runs added for the analysis of the shells (methods run: r²SCAN+rVV10) used 15 vCPU-minutes.", "Of these, the runs added for the analysis of the band edges (methods run: r²SCAN+rVV10) used 18 vCPU-minutes.", "A calculation may also rest on runs that weren't added for it."]}}